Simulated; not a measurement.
{"formula": "CsOH·3H2O", "space_group": "P2_1/c", "property": "surface energy and band edges", "of": {"face": "(1 0 0)", "termination": "half a plane of H, with half a plane of O at 0.49 Å, half a plane of H at 1.00 Å and 2 H at 1.55 Å beneath it as cut"}, "method": {"name": "r²SCAN+rVV10 on a slab, with HSE06 for the band edges that are marked so", "program": "dft", "known_error": "In our tests on ten faces, ionisation energies were on average 0.4 eV off in HSE06 and 0.8 in r²SCAN, and up to 1.1 and 1.7 too low (MgO), and seven faces' affinities 0.3 and 0.4 eV off on average, and up to 0.9 and 1.2; the surface energy is untested."}, "notes": ["The band edges are the crystal's own, and leave out the face's states in the gap.", "Layers, chains or molecules can stay where the learned potential left them, with forces under the limit, so the outer atoms' moves are unsure.", "The cut isn't flat, but goes round some atoms.", "The slab is bare and stoichiometric. A learned potential (PET-OMat) chose its cut and starting positions, from which r²SCAN+rVV10 relaxed it, with its middle held. A reconstruction may have been missed.", "The remaining notes are on the crystal's structure and ground state.", "The gap in r²SCAN+rVV10 is typically 20 to 30% too narrow, by our tests."], "caution": "Some of these results are doubtful; see the notes after them.", "structure": {"cell": {"a": 8.597, "b": 5.923, "c": 12.125, "beta": 127.78}, "sites": [["Cs", "4e", 0.1822, 0.1578, 0.2428], ["O", "4e", 0.002, 0.7067, 0.0973], ["O", "4e", 0.2696, 0.6281, 0.4361], ["O", "4e", 0.3042, 0.5345, 0.111], ["O", "4e", 0.4957, 0.1831, 0.1369], ["H", "4e", 0.1129, 0.1207, 0.4807], ["H", "4e", 0.1152, 0.6448, 0.1048], ["H", "4e", 0.3013, 0.6491, 0.0518], ["H", "4e", 0.3419, 0.5129, 0.5102], ["H", "4e", 0.3532, 0.6577, 0.4073], ["H", "4e", 0.4294, 0.6295, 0.263], ["H", "4e", 0.4235, 0.1724, 0.6268]], "relaxed_in": "r²SCAN+rVV10", "starting_structure": "a measured one from the Crystallography Open Database", "slab": {"atoms": 144, "thickness_A": 20.4, "surface_cell": {"a": 5.92, "b": 12.12, "gamma": 90.0}}}, "values": {"surface_energy_J_per_m2": 0.37, "ionisation_energy_eV": 6.79, "electron_affinity_eV": 1.46, "ionisation_energy_hse06_eV": 7.61, "electron_affinity_hse06_eV": 1.1, "gap_at_face_eV": 4.68, "filled_surface_states_above_valence_top_eV": 0.66, "tensile_surface_stress_averaged_over_directions_N_per_m": 0.3, "outer_atoms_move_out_from_slab_middle_A": {"H": -0.04}}, "ground_state": {"method": "r²SCAN+rVV10", "program": "dft", "energy_above_hull_meV_per_atom": 0, "magnetic_order": "none"}, "notes_on_the_results": {"notes": ["Relaxing forms new O–H bonds of 1.05 Å.", "It moves H atoms by up to 1.6 Å, so the values are of a face that has rearranged, and may no longer end as it was cut.", "The cut breaks only long contacts and hydrogen bonds, 16.7 Cs–O (3.63 to 3.90 Å) and 11.1 H···O (1.53 to 1.72 Å) per nm², for the two new faces together.", "Another cut of this face gives 0.31 J/m², as the mean of its two sides.", "Another cut of this face gives 0.33 J/m², as the mean of its two sides.", "The remaining notes are on the crystal's structure and ground state.", "Its volume ends 6% smaller than in the measured structure from which it began. The calculation leaves out thermal and zero-point expansion."]}, "run_times": {"this_property": ["The learned potential PET-OMat, first guess at the structure, which DFT may not use (48 atoms): 25 s on 4 vCPUs (Intel Xeon).", "The learned potential PET-OMat, screening and relaxations of candidate slabs, 4 runs: from 6.4 min (at most 128 atoms, 1 face) to 23 min (at most 200 atoms, 8 faces) on 16 vCPUs (AMD EPYC), summing to 56 min.", "r²SCAN+rVV10 relaxation in a fixed cell, 14 runs (6 k-points, cell with vacuum): from 46 s (96 atoms, 13 steps) to 2.5 min (144 atoms, 9 steps) on 16 vCPUs, summing to 18 min.", "r²SCAN+rVV10 single point, 26 runs: from 11 s (96 atoms, 6 k-points, cell with vacuum) to 81 s (144 atoms, 8 k-points, cell with vacuum) on 16 vCPUs, summing to 15 min.", "r²SCAN+rVV10 single point with band energies, 9 runs: from 4 s (48 atoms, 18 k-points, bands at 1 k-point) to 3.0 min (144 atoms, 8 k-points, bands at 18 k-points, cell with vacuum) on 16 vCPUs, summing to 15 min.", "HSE06 single point with band energies (48 atoms, 12 k-points, bands at 2 k-points): 22 s on 16 vCPUs (AMD EPYC).", "HSE06 single point, 7 runs (96 atoms, cell with vacuum): from 41 s (3 k-points) to 4.2 min (6 k-points) on 16 vCPUs, summing to 15 min.", "Together these used 32 vCPU-hours.", "These runs were for 7 cuts of its faces together."]}}